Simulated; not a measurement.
{"formula": "SrZrSb2", "space_group": "R3m", "property": "band gap", "method": {"name": "HSE06, without phonons or spin–orbit coupling, but for the values that name the coupling", "program": "dft", "known_error": "In our tests HSE06 closed several narrow gaps, of up to 0.3 eV, and an optical one of 0.75 eV. A zero can also be false where the real crystal has a lower symmetry."}, "values": {"band_gap_eV": 0.0, "band_gap_with_spin_orbit_eV": 0.0}, "structure": {"cell": {"a": 4.256, "c": 23.2}, "sites": [["Sr", "3a", 0, 0, 0], ["Zr", "3a", 0, 0, 0.1704], ["Sb", "3a", 0, 0, 0.5729], ["Sb", "3a", 0, 0, 0.7646]], "relaxed_in": "r²SCAN+rVV10", "starting_structure": "a calculated one from the Alexandria database"}, "ground_state": {"method": "r²SCAN+rVV10", "program": "dft", "energy_above_hull_meV_per_atom": 58, "band_gap_eV": 0.0, "band_gap_with_spin_orbit_eV": 0.0, "magnetic_order": "none"}, "notes_on_the_results": {"notes": ["When HSE06 is made self-consistent with spin–orbit coupling, there is still no gap.", "The remaining notes are on the crystal's structure and ground state.", "The crystal lies 58 meV per atom above another structure of this formula, one from Alexandria in space group R-3m."]}, "run_times": {"this_property": ["HSE06 single point with band energies (4 atoms, 196 k-points, bands at 3 k-points): 36 s on 16 vCPUs (Intel Xeon).", "r²SCAN+SOC single point with band energies (4 atoms, 256 k-points, with a search for the band edges over many further k-points): 9 s on 16 vCPUs (Intel Xeon).", "HSE06+SOC single point with band energies (4 atoms, 196 k-points, bands at 2 k-points): 8.3 min on 16 vCPUs (Intel Xeon).", "r²SCAN single point, 2 runs (4 atoms): 3 s (81 k-points) and 15 s (2,048 k-points) on 4 vCPUs (AMD EPYC).", "r²SCAN single point with band energies (4 atoms, 400 k-points, bands at 213 k-points): 11 s on 4 vCPUs (AMD EPYC).", "Together these used 2.5 vCPU-hours."]}}